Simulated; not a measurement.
{"formula": "Sc3AsO7", "space_group": "C222_1", "property": "shifts of the vibrations at Γ with pressure", "method": {"name": "harmonic modes at Γ, from force constants by perturbation theory in r²SCAN, in cells with 2% less and more volume, with the shape and atoms relaxed", "program": "The DFT code, with our own scripts for the modes and their slopes", "known_error": "In our tests on 14 insulators without moments, half of 62 measured slopes, all under 10 cm⁻¹ per GPa, were met within 0.4, and nine in ten within 1.1."}, "notes": ["A Grüneisen parameter is −d ln ν/d ln V, and a slope is that times the frequency over the bulk modulus, both at zero pressure and 0 K.", "In our tests, two codes' Grüneisen parameters differed by up to 0.15 for lines above 170 cm⁻¹, and mostly by up to 0.4 for those from 90 to 150, and none under 90 was compared. For a line near 90 cm⁻¹ that pressure softens fast, they were −5.9 and −4.4.", "Polar modes are taken at their transverse frequencies.", "Wavevectors q are in the reciprocal axes of the conventional cell. After ≡ comes the shortest equivalent one.", "The remaining notes are on the crystal's structure and ground state.", "The gap in r²SCAN is typically 20 to 30% too narrow, by our tests."], "caution": "Some of these results are doubtful; see the notes after them.", "structure": {"cell": {"a": 6.989, "b": 9.729, "c": 6.885}, "sites": [["Sc", "4a", 0.0318, 0, 0], ["Sc", "8c", 0.2326, 0.268, 0.7546], ["As", "4a", 0.5018, 0, 0], ["O", "4b", 0, 0.1285, 0.25], ["O", "4b", 0, 0.5646, 0.25], ["O", "4b", 0, 0.8576, 0.25], ["O", "8c", 0.1806, 0.3718, 0.0362], ["O", "8c", 0.1964, 0.3775, 0.4708]], "relaxed_in": "r²SCAN", "starting_structure": "a calculated one from the Alexandria database"}, "values": {"highest_mode_slope_cm-1_per_GPa": 4.7, "highest_mode_gruneisen_parameter": 0.99, "least_gruneisen_parameter_of_modes_from_50_cm-1": -5.6, "modes": [{"frequency_cm-1": 111, "symmetry": "B1", "allowed_in": "Raman and infrared", "gruneisen_parameter": 4.5, "slope_cm-1_per_GPa": 2.7, "kinetic_energy_and_motion": "Sc 79%, O 17%"}, {"frequency_cm-1": 138, "symmetry": "B3", "allowed_in": "Raman and infrared", "gruneisen_parameter": -4.9, "slope_cm-1_per_GPa": -3.6, "kinetic_energy_and_motion": "Sc 86%"}, {"frequency_cm-1": 141, "symmetry": "B2", "allowed_in": "Raman and infrared", "gruneisen_parameter": -0.4, "slope_cm-1_per_GPa": -0.3, "kinetic_energy_and_motion": "O 51%, Sc 40%"}, {"frequency_cm-1": 149, "symmetry": "A", "allowed_in": "Raman", "gruneisen_parameter": -5.6, "slope_cm-1_per_GPa": -4.6, "kinetic_energy_and_motion": "Sc 90%"}, {"frequency_cm-1": 158, "symmetry": "B1", "allowed_in": "Raman and infrared", "gruneisen_parameter": 1.0, "slope_cm-1_per_GPa": 0.9, "kinetic_energy_and_motion": "O 82%"}, {"frequency_cm-1": 178, "symmetry": "A", "allowed_in": "Raman", "gruneisen_parameter": 0.21, "slope_cm-1_per_GPa": 0.2, "kinetic_energy_and_motion": "Sc 70%, O 17%"}, {"frequency_cm-1": 188, "symmetry": "B2", "allowed_in": "Raman and infrared", "gruneisen_parameter": -0.3, "slope_cm-1_per_GPa": -0.3, "kinetic_energy_and_motion": "O 59%, Sc 27%"}, {"frequency_cm-1": 200, "symmetry": "B1", "allowed_in": "Raman and infrared", "gruneisen_parameter": 1.97, "slope_cm-1_per_GPa": 2.1, "kinetic_energy_and_motion": "Sc 85%"}, {"frequency_cm-1": 216, "symmetry": "B1", "allowed_in": "Raman and infrared", "gruneisen_parameter": 1.73, "slope_cm-1_per_GPa": 2.0, "kinetic_energy_and_motion": "Sc 60%, As 25%, O 15%"}, {"frequency_cm-1": 221, "symmetry": "B1", "allowed_in": "Raman and infrared", "gruneisen_parameter": 0.56, "slope_cm-1_per_GPa": 0.7, "kinetic_energy_and_motion": "Sc 39%, O 33%, As 28%"}, {"frequency_cm-1": 233, "symmetry": "B3", "allowed_in": "Raman and infrared", "gruneisen_parameter": 0.6, "slope_cm-1_per_GPa": 0.8, "kinetic_energy_and_motion": "Sc 69%, As 20%"}, {"frequency_cm-1": 236, "symmetry": "B1", "allowed_in": "Raman and infrared", "gruneisen_parameter": 1.72, "slope_cm-1_per_GPa": 2.2, "kinetic_energy_and_motion": "Sc 49%, As 30%, O 21%"}, {"frequency_cm-1": 236, "symmetry": "A", "allowed_in": "Raman", "gruneisen_parameter": 0.82, "slope_cm-1_per_GPa": 1.1, "kinetic_energy_and_motion": "O 36%, Sc 35%, As 29%"}, {"frequency_cm-1": 242, "symmetry": "A", "allowed_in": "Raman", "gruneisen_parameter": 1.42, "slope_cm-1_per_GPa": 1.9, "kinetic_energy_and_motion": "Sc 66%, O 25%"}, {"frequency_cm-1": 248, "symmetry": "B1", "allowed_in": "Raman and infrared", "gruneisen_parameter": 2.25, "slope_cm-1_per_GPa": 3.0, "kinetic_energy_and_motion": "O 93%"}, {"frequency_cm-1": 257, "symmetry": "B1", "allowed_in": "Raman and infrared", "gruneisen_parameter": 1.25, "slope_cm-1_per_GPa": 1.7, "kinetic_energy_and_motion": "Sc 80%"}, {"frequency_cm-1": 279, "symmetry": "B3", "allowed_in": "Raman and infrared", "gruneisen_parameter": 1.26, "slope_cm-1_per_GPa": 1.9, "kinetic_energy_and_motion": "Sc 59%, O 36%"}, {"frequency_cm-1": 287, "symmetry": "B2", "allowed_in": "Raman and infrared", "gruneisen_parameter": 2.09, "slope_cm-1_per_GPa": 3.2, "kinetic_energy_and_motion": "Sc 56%, O 40%"}, {"frequency_cm-1": 290, "symmetry": "B1", "allowed_in": "Raman and infrared", "gruneisen_parameter": 0.95, "slope_cm-1_per_GPa": 1.5, "kinetic_energy_and_motion": "O 72%, Sc 22%"}, {"frequency_cm-1": 300, "symmetry": "B2", "allowed_in": "Raman and infrared", "gruneisen_parameter": 1.17, "slope_cm-1_per_GPa": 1.9, "kinetic_energy_and_motion": "Sc 54%, O 45%"}, {"frequency_cm-1": 300, "symmetry": "B3", "allowed_in": "Raman and infrared", "gruneisen_parameter": 2.42, "slope_cm-1_per_GPa": 3.9, "kinetic_energy_and_motion": "O 64%, Sc 36%"}, {"frequency_cm-1": 310, "symmetry": "B2", "allowed_in": "Raman and infrared", "gruneisen_parameter": 1.73, "slope_cm-1_per_GPa": 2.9, "kinetic_energy_and_motion": "Sc 89%"}, {"frequency_cm-1": 319, "symmetry": "A", "allowed_in": "Raman", "gruneisen_parameter": 1.03, "slope_cm-1_per_GPa": 1.8, "kinetic_energy_and_motion": "O 51%, Sc 49%"}, {"frequency_cm-1": 327, "symmetry": "B3", "allowed_in": "Raman and infrared", "gruneisen_parameter": 2.21, "slope_cm-1_per_GPa": 3.9, "kinetic_energy_and_motion": "O 91%"}, {"frequency_cm-1": 328, "symmetry": "B2", "allowed_in": "Raman and infrared", "gruneisen_parameter": 1.25, "slope_cm-1_per_GPa": 2.2, "kinetic_energy_and_motion": "As 47%, O 44%"}, {"frequency_cm-1": 334, "symmetry": "B1", "allowed_in": "Raman and infrared", "gruneisen_parameter": 1.07, "slope_cm-1_per_GPa": 1.9, "kinetic_energy_and_motion": "O 83%"}, {"frequency_cm-1": 335, "symmetry": "B3", "allowed_in": "Raman and infrared", "gruneisen_parameter": 1.48, "slope_cm-1_per_GPa": 2.7, "kinetic_energy_and_motion": "O 62%, Sc 38%"}, {"frequency_cm-1": 341, "symmetry": "A", "allowed_in": "Raman", "gruneisen_parameter": 1.6, "slope_cm-1_per_GPa": 3.0, "kinetic_energy_and_motion": "O 96%"}, {"frequency_cm-1": 362, "symmetry": "B2", "allowed_in": "Raman and infrared", "gruneisen_parameter": 1.37, "slope_cm-1_per_GPa": 2.7, "kinetic_energy_and_motion": "Sc 39%, O 34%, As 27%"}, {"frequency_cm-1": 388, "symmetry": "A", "allowed_in": "Raman", "gruneisen_parameter": 1.74, "slope_cm-1_per_GPa": 3.7, "kinetic_energy_and_motion": "O 79%, Sc 20%"}, {"frequency_cm-1": 390, "symmetry": "B2", "allowed_in": "Raman and infrared", "gruneisen_parameter": 1.31, "slope_cm-1_per_GPa": 2.8, "kinetic_energy_and_motion": "O 55%, Sc 39%"}, {"frequency_cm-1": 395, "symmetry": "B1", "allowed_in": "Raman and infrared", "gruneisen_parameter": 1.17, "slope_cm-1_per_GPa": 2.5, "kinetic_energy_and_motion": "O 66%, As 31%"}, {"frequency_cm-1": 396, "symmetry": "B3", "allowed_in": "Raman and infrared", "gruneisen_parameter": 1.56, "slope_cm-1_per_GPa": 3.4, "kinetic_energy_and_motion": "O 97%"}, {"frequency_cm-1": 398, "symmetry": "A", "allowed_in": "Raman", "gruneisen_parameter": 2.08, "slope_cm-1_per_GPa": 4.5, "kinetic_energy_and_motion": "Sc 51%, O 48%"}, {"frequency_cm-1": 415, "symmetry": "B3", "allowed_in": "Raman and infrared", "gruneisen_parameter": 1.48, "slope_cm-1_per_GPa": 3.3, "kinetic_energy_and_motion": "O 94%"}, {"frequency_cm-1": 417, "symmetry": "B2", "allowed_in": "Raman and infrared", "gruneisen_parameter": 1.45, "slope_cm-1_per_GPa": 3.3, "kinetic_energy_and_motion": "O 77%, Sc 22%"}, {"frequency_cm-1": 424, "symmetry": "B3", "allowed_in": "Raman and infrared", "gruneisen_parameter": 1.98, "slope_cm-1_per_GPa": 4.5, "kinetic_energy_and_motion": "O 63%, Sc 19%, As 18%"}, {"frequency_cm-1": 428, "symmetry": "B1", "allowed_in": "Raman and infrared", "gruneisen_parameter": 1.53, "slope_cm-1_per_GPa": 3.6, "kinetic_energy_and_motion": "O 86%"}, {"frequency_cm-1": 432, "symmetry": "A", "allowed_in": "Raman", "gruneisen_parameter": 1.03, "slope_cm-1_per_GPa": 2.4, "kinetic_energy_and_motion": "O 53%, As 37%"}, {"frequency_cm-1": 435, "symmetry": "B3", "allowed_in": "Raman and infrared", "gruneisen_parameter": 0.7, "slope_cm-1_per_GPa": 1.6, "kinetic_energy_and_motion": "O 86%"}, {"frequency_cm-1": 442, "symmetry": "B1", "allowed_in": "Raman and infrared", "gruneisen_parameter": 2.24, "slope_cm-1_per_GPa": 5.4, "kinetic_energy_and_motion": "O 93%"}, {"frequency_cm-1": 444, "symmetry": "B2", "allowed_in": "Raman and infrared", "gruneisen_parameter": 0.94, "slope_cm-1_per_GPa": 2.3, "kinetic_energy_and_motion": "Sc 55%, O 44%"}, {"frequency_cm-1": 467, "symmetry": "A", "allowed_in": "Raman", "gruneisen_parameter": 0.51, "slope_cm-1_per_GPa": 1.3, "kinetic_energy_and_motion": "O 92%"}, {"frequency_cm-1": 503, "symmetry": "B2", "allowed_in": "Raman and infrared", "gruneisen_parameter": 1.11, "slope_cm-1_per_GPa": 3.0, "kinetic_energy_and_motion": "O 61%, As 31%"}, {"frequency_cm-1": 508, "symmetry": "B3", "allowed_in": "Raman and infrared", "gruneisen_parameter": 1.18, "slope_cm-1_per_GPa": 3.3, "kinetic_energy_and_motion": "O 80%"}, {"frequency_cm-1": 518, "symmetry": "B1", "allowed_in": "Raman and infrared", "gruneisen_parameter": 1.79, "slope_cm-1_per_GPa": 5.0, "kinetic_energy_and_motion": "O 96%"}, {"frequency_cm-1": 540, "symmetry": "B2", "allowed_in": "Raman and infrared", "gruneisen_parameter": 0.86, "slope_cm-1_per_GPa": 2.5, "kinetic_energy_and_motion": "O 79%"}, {"frequency_cm-1": 541, "symmetry": "B1", "allowed_in": "Raman and infrared", "gruneisen_parameter": 1.22, "slope_cm-1_per_GPa": 3.6, "kinetic_energy_and_motion": "O 100%"}, {"frequency_cm-1": 542, "symmetry": "A", "allowed_in": "Raman", "gruneisen_parameter": 0.86, "slope_cm-1_per_GPa": 2.5, "kinetic_energy_and_motion": "O 99%"}, {"frequency_cm-1": 544, "symmetry": "B3", "allowed_in": "Raman and infrared", "gruneisen_parameter": 1.28, "slope_cm-1_per_GPa": 3.8, "kinetic_energy_and_motion": "O 85%"}, {"frequency_cm-1": 574, "symmetry": "B2", "allowed_in": "Raman and infrared", "gruneisen_parameter": 1.03, "slope_cm-1_per_GPa": 3.2, "kinetic_energy_and_motion": "O 80%"}, {"frequency_cm-1": 581, "symmetry": "B3", "allowed_in": "Raman and infrared", "gruneisen_parameter": 0.89, "slope_cm-1_per_GPa": 2.8, "kinetic_energy_and_motion": "O 94%"}, {"frequency_cm-1": 594, "symmetry": "A", "allowed_in": "Raman", "gruneisen_parameter": 0.98, "slope_cm-1_per_GPa": 3.1, "kinetic_energy_and_motion": "O 99%"}, {"frequency_cm-1": 609, "symmetry": "B1", "allowed_in": "Raman and infrared", "gruneisen_parameter": 1.56, "slope_cm-1_per_GPa": 5.1, "kinetic_energy_and_motion": "O 90%; stretches As–O"}, {"frequency_cm-1": 645, "symmetry": "B2", "allowed_in": "Raman and infrared", "gruneisen_parameter": 1.35, "slope_cm-1_per_GPa": 4.7, "kinetic_energy_and_motion": "O 95%; stretches As–O"}, {"frequency_cm-1": 668, "symmetry": "B3", "allowed_in": "Raman and infrared", "gruneisen_parameter": 1.29, "slope_cm-1_per_GPa": 4.7, "kinetic_energy_and_motion": "O 99%; stretches As–O"}, {"frequency_cm-1": 688, "symmetry": "A", "allowed_in": "Raman", "gruneisen_parameter": 1.55, "slope_cm-1_per_GPa": 5.8, "kinetic_energy_and_motion": "O 95%; stretches As–O"}, {"frequency_cm-1": 711, "symmetry": "B2", "allowed_in": "Raman and infrared", "gruneisen_parameter": 0.98, "slope_cm-1_per_GPa": 3.8, "kinetic_energy_and_motion": "O 91%; stretches As–O"}, {"frequency_cm-1": 726, "symmetry": "B3", "allowed_in": "Raman and infrared", "gruneisen_parameter": 1.41, "slope_cm-1_per_GPa": 5.6, "kinetic_energy_and_motion": "O 96%; stretches As–O"}, {"frequency_cm-1": 731, "symmetry": "B1", "allowed_in": "Raman and infrared", "gruneisen_parameter": 1.1, "slope_cm-1_per_GPa": 4.4, "kinetic_energy_and_motion": "O 98%; stretches As–O"}, {"frequency_cm-1": 784, "symmetry": "A", "allowed_in": "Raman", "gruneisen_parameter": 1.11, "slope_cm-1_per_GPa": 4.7, "kinetic_energy_and_motion": "O 99%; stretches As–O"}, {"frequency_cm-1": 815, "symmetry": "B1", "allowed_in": "Raman and infrared", "gruneisen_parameter": 1.04, "slope_cm-1_per_GPa": 4.6, "kinetic_energy_and_motion": "O 97%; stretches As–O"}, {"frequency_cm-1": 872, "symmetry": "B3", "allowed_in": "Raman and infrared", "gruneisen_parameter": 0.99, "slope_cm-1_per_GPa": 4.7, "kinetic_energy_and_motion": "O 98%; stretches As–O"}], "bulk_modulus_GPa": 184, "percent_change_of_axes_for_1_percent_of_volume": {"a": 0.5, "b": 0.3, "c": 0.21}}, "ground_state": {"method": "r²SCAN", "program": "dft", "energy_above_hull_meV_per_atom": 18, "magnetic_order": "none"}, "notes_on_the_results": {"notes": ["Its harmonic spectrum, by frozen waves, has a mode of 30i cm⁻¹ at the zone-boundary point q = (1, 0, 0) ≡ (0, 1, 0), so the crystal may distort at 0 K, and all of this is for the undistorted structure."]}, "run_times": {"this_property": ["r²SCAN relaxation in a fixed cell, 6 runs (22 atoms, 192 k-points): from 19 s (2 steps) to 31 s (5 steps) on 16 vCPUs (AMD EPYC), summing to 2.5 min.", "r²SCAN DFPT Γ-point phonons with their ground state, 3 runs (22 atoms, 48 k-points): 64 to 67 s each on 16 vCPUs (Intel Xeon), summing to 3.3 min.", "Together these used 92 vCPU-minutes."]}}